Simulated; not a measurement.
{"step": "CH3CH* → CH2CH* + H*", "face": "C54-TiSi₂(131)", "about": "Part of a network of reactions for the thermal atomic layer deposition of TiSi2 on itself. The slab was cut from the crystal at rev-vdW-DF2's lattice (a = 4.805, b = 8.267, c = 8.541 Å), and is 7.5 Å thick, with its lowest 50% of atoms held and Si and Ti outermost. In rev-vdW-DF2 its surface energy is 10% above that of the lowest face that was tried, (111), at chemical potentials midway between those of the film's equilibria with its two neighbouring solids. In rev-vdW-DF2's tests of this slab with Cl, CO and an adatom, a finer k-mesh than the energies' moved an energy of adsorption by up to 0.01 eV (0.8%), a wider cell (where the site was the same) by 0.008 eV (0.5%), and more held layers by 0.01 eV (0.7%), where the percentages are of those energies' mean size. By rev-vdW-DF2's static energies this ending would take up more Si even at the film's Si-poor limit, so a lone fragment here binds to a face that would probably be partly covered. The film is taken to be this form of the crystal, though it may grow in another, or be amorphous.", "method": "Plane-wave PAW DFT in our DFT code. rev-vdW-DF2 made the structures and vibrations, from starts that learned potentials proposed, and r²SCAN+rVV10, optB88-vdW and RPBE are single points on those structures. optB88-vdW is close kin to rev-vdW-DF2, so their agreement shows little, and RPBE has no dispersion, so it binds large fragments too weakly. A star marks what is adsorbed. Each fragment is alone in its cell on a clean face, where a film that grows is crowded and rough. Energies are electronic, with no zero-point energy unless they say so. The slab is Ti24Si48, with its lowest 36 atoms held, in a cell of 1.11 nm² by 25 Å, with a dipole correction. Its k-mesh is 2×2 shifted for structures and 3×3 shifted for energies, which are extrapolated from a Gaussian smearing of 0.2 eV. Each energy had a search for lower electronic states. rev-vdW-DF2's also tested for a magnet, and the other methods have spin only where it found one. Wavenumbers are with the slab held still, so by the reduced mass the stretch of a bond to one of its atoms is too low, by up to about half where that atom is much the lighter. Reactants and products are each at their lowest found, and apart, from runs that aren't among those timed here. Atoms count as bonded within 1.22 times the sum of their covalent radii plus 0.1 Å, and hollows of different stacking aren't told apart.", "search": "The learned potential PET-MAD began 18 scans and 40 guesses with the bonds half made, and refined the lowest, which it also tried at 24 other places. Another learned potential climbed from 32 copies of the lowest tops. DFT tried 4 of the lowest paths, and a lower one may exist. Moves between sites and conformers are taken to be faster than the step. One calculator jumped between all these structures, which is the likely cause of any warning on its trajectory's energy.", "known_errors": ["Against 15 barriers of small molecules on Ru, Rh, Ir and NiAl, derived from measurements (three are those of functionals that match molecular beams, one of them RPBE), the mean absolute error was 0.41 eV (46% of the mean size) in rev-vdW-DF2, 0.50 (55%) in r²SCAN+rVV10, 0.35 (39%) in optB88-vdW and 0.16 (18%) in RPBE. On average rev-vdW-DF2 put the 7 from the gas 0.56 eV (77%) too low, the 5 splittings on the surface 0.29 eV (31%) too low and the 3 recombinations 0.28 eV (22%) too high. In rev-vdW-DF2, 29 differences between them of over 0.2 eV (0.87 on average) were 58% off, and 86% had the right sign. So rev-vdW-DF2 missed our pass mark (0.2 eV and 25%, with differences under 50% off and 85% right in sign). RPBE met it. Trends between faces are barely tested. No measured case had a halogen, a precursor or a large ligand, or was on Mo or a silicide.", "A random 162 steps were searched again on PET-MAD alone, about three times as hard and from another seed. In rev-vdW-DF2 its top was over 0.1 eV lower (about 14% of a typical barrier) in 24, and that much higher in 11. Only 10 of the lower ones were converged saddles that lead to the products, and those were at most 0.5 eV lower.", "As a test of the program alone, VASP made r²SCAN+rVV10 single points on the same structures for 1099 steps of smaller fragments without spin. Its barriers differed from our DFT code's by a mean 0.004 eV (0.6% of their mean size), and by at most 0.03."], "outcome": "The top is a saddle that was converged on DFT's forces, with a negative curvature along its mode. DFT relaxations from its two sides gave the structures before and after it. Those could stop at 0.05 eV/Å, so either may be a shelf and no true minimum.", "top_above_the_reactants_eV": {"rev-vdW-DF2": 0.66, "r²SCAN+rVV10": 0.73, "optB88-vdW": 0.69, "RPBE": 0.73, "range": "0.07 eV, 10% of their mean size (0.07 eV without RPBE)"}, "reaction_energy_eV": {"rev-vdW-DF2": 0.23, "r²SCAN+rVV10": 0.27, "optB88-vdW": 0.23, "RPBE": 0.31, "range": "0.08 eV, 31% of their mean size (0.04 eV without RPBE)", "signs": "agree"}, "rates": {"about": "By transition-state theory, at kT/h over the highest in free energy of the top and the two sides, with no tunnelling, diffusion or count of equivalent paths. Where two fragments meet, a constant is per site, and is to be multiplied by both coverages. The adsorbate's atoms vibrate harmonically on a rigid slab, with imaginary modes and those under 50 cm⁻¹ raised to that, which understates the entropy of what is loosely bound.", "°C": [200, 300, 400], "forward": {"rev-vdW-DF2_zero_point_change_to_the_top_eV": -0.14, "rev-vdW-DF2_prefactor_over_the_top_at_300_°C_per_s": "4.9e+12", "log10_rate_constant_per_s": {"rev-vdW-DF2": [7.1, 8.1, 8.8], "r²SCAN+rVV10": [6.4, 7.5, 8.3], "optB88-vdW": [6.8, 7.9, 8.6], "RPBE": [6.4, 7.5, 8.3], "range": [0.7, 0.6, 0.5], "range_without_RPBE": [0.7, 0.6, 0.5]}}, "backward": {"rev-vdW-DF2_zero_point_change_to_the_top_eV": 0.0, "rev-vdW-DF2_prefactor_over_the_top_at_300_°C_per_s": "8.5e+12", "log10_rate_constant_per_s": {"rev-vdW-DF2": [8.3, 9.2, 9.8], "r²SCAN+rVV10": [8.0, 8.9, 9.5], "optB88-vdW": [8.0, 8.9, 9.5], "RPBE": [8.4, 9.2, 9.8], "range": [0.4, 0.3, 0.3], "range_without_RPBE": [0.3, 0.3, 0.3]}}}, "in_rev-vdW-DF2": {"apart": {"CH3CH*": "C to 1 Si and 2 Ti; H to 1 Ti (×2); C to 1 Ti", "CH2CH*": "C to 1 Si and 2 Ti; H to 1 Ti; C to 1 Ti", "H*": "H to 2 Ti"}, "along_the_path": {"before": {"eV_against_the_top_on_the_structures_mesh": -0.67, "parting_C3–H5_Å": 1.15, "bonded": "C to 1 Si and 2 Ti; H to 1 Ti (×2); C to 1 Ti"}, "top": {"eV_against_the_top_on_the_structures_mesh": 0.0, "parting_C3–H5_Å": 1.79, "bonded": "C to 1 Si and 2 Ti; H to 1 Ti (×2); C to 1 Ti"}, "after": {"eV_against_the_top_on_the_structures_mesh": -0.33, "parting_C3–H5_Å": 2.63, "bonded": "C to 1 Si and 2 Ti; H to 1 Ti; C to 1 Ti; H to 1 Si and 1 Ti"}}, "at_the_top": {"bonds_to_the_slab_Å": {"C1–Si(s)": [1.89], "C1–Ti(s)": [2.26, 2.28], "H2–Ti(s)": [2.11], "C3–Ti(s)": [2.28], "H5–Ti(s)": [1.77]}, "own_bonds_Å": {"C1–H2": 1.12, "C1–C3": 1.45, "C3–H4": 1.1, "C3–H6": 1.09}, "bader_charge_e": -1.4, "bader_charges_e": {"C1": -1.09, "H2": 0.0, "C3": -0.16, "H4": 0.04, "H5": -0.23, "H6": 0.04}, "work_function_eV": {"clean": 4.38, "with_it": 4.24}, "d_band_centre_of_the_bonded_atoms_when_clean_eV": 1.09, "largest_move_of_a_slab_atom_Å": 0.18, "wavenumbers_cm-1": "840i 161 249 334 414 457 538 676 823 952 1014 1145 1219 1406 1607 2696 2988 3065", "structure_Å": "C1 0.00 0.00 1.15; H2 -0.36 -1.01 1.50; C3 -0.40 1.11 2.00; H4 -1.16 0.89 2.76; H5 -1.20 2.54 1.26; H6 0.36 1.81 2.35; Ti(s) -0.37 -1.47 -0.56; Ti(s) -1.28 1.40 -0.08; Si(s) 1.44 0.29 -0.03"}}, "run_times": ["a search for a fragment's poses with the learned potential PET-MAD (78 atoms): 235 s on 16 vCPUs (Intel Xeon).", "a search for a step's saddles with the learned potential PET-MAD (78 atoms): 754 s on 16 vCPUs (Intel Xeon).", "rev-vdW-DF2 search for a saddle and its ends in our DFT code, with the learned potential PET-MAD choosing the steps, 2 runs (78 atoms): 644 s each on 16 vCPUs (AMD EPYC, Intel Xeon).", "rev-vdW-DF2 relaxation of a slab in our DFT code (72 atoms): 31 s on 16 vCPUs (AMD EPYC).", "rev-vdW-DF2 single point on a slab in our DFT code, with a search for lower electronic states, 3 runs (72 to 78 atoms): 14 to 344 s each on 16 vCPUs (AMD EPYC).", "r²SCAN+rVV10 single point on a slab in our DFT code, with a search for lower electronic states, 2 runs (72 to 78 atoms): 104 to 201 s each on 16 vCPUs (AMD EPYC, Intel Xeon).", "optB88-vdW single point on a slab in our DFT code, with a search for lower electronic states, 2 runs (72 to 78 atoms): 31 to 128 s each on 16 vCPUs (AMD EPYC, Intel Xeon).", "RPBE single point on a slab in our DFT code, with a search for lower electronic states, 2 runs (72 to 78 atoms): 26 to 40 s each on 16 vCPUs (AMD EPYC, Intel Xeon).", "searches for saddles and their ends with a learned potential, and not DFT (78 atoms): 27 s on one shared H100.", "rev-vdW-DF2 force constants of an adsorbate by finite differences in our DFT code (78 atoms): 344 s on 16 vCPUs (AMD EPYC)."]}